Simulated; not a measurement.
{"material": "amorphous Si₅₆La₃₀Ti₁₄ oxide", "nominal_atomic_percent": {"La": 10.53, "O": 64.91, "Si": 19.65, "Ti": 4.91}, "how_its_cells_were_made": "The learned potential PET-MAD-S 1.6 cooled 6 melts of about 98 atoms (starting temperature 3700 to 4400 K) at 81 to 97 K/ps, with its pressure corrected to DFT's, to 45% of their starting temperature, and then to 300 K in a few ps. VASP, in r²SCAN+rVV10 without spin, then relaxed each glass's atoms and volume at 0 K. Springs kept the hot anions from pairing. So fast a quench leaves more disorder than a real glass has, and the composition may really crystallise or unmix.", "cell": "Number 2 of 6. One cell's values scatter about the glass's.", "atoms_in_the_cell": {"La": 10, "O": 63, "Si": 19, "Ti": 5}, "structure": {"method": "A learned potential's quench, last relaxed in r²SCAN+rVV10 by our DFT code.", "cubic_cell_side_angstrom": 10.979, "positions_angstrom": {"La": [[0.3, 3.58, 7.87], [5.91, 7.19, 5.66], [10.84, 6.72, 3.36], [0.03, 10.62, 3.91], [6.0, 0.01, 4.72], [3.11, 9.62, 1.56], [6.99, 5.13, 9.1], [0.41, 1.32, 0.47], [6.7, 6.32, 1.61], [7.11, 2.57, 1.06]], "O": [[5.28, 1.12, 9.04], [9.55, 8.66, 4.18], [8.17, 5.0, 0.15], [9.35, 5.19, 8.26], [3.48, 0.55, 0.15], [7.57, 9.92, 2.81], [4.04, 7.28, 7.5], [10.2, 10.54, 1.64], [4.47, 5.35, 3.89], [6.51, 9.36, 6.49], [1.17, 10.09, 0.05], [2.12, 2.49, 4.44], [6.38, 4.17, 2.73], [1.69, 8.07, 8.96], [2.74, 7.19, 4.61], [6.05, 8.96, 0.8], [6.83, 9.36, 9.19], [8.76, 3.24, 5.17], [10.56, 7.7, 7.4], [10.24, 1.73, 3.56], [0.35, 10.12, 8.1], [1.45, 0.95, 6.43], [8.84, 0.59, 5.39], [4.62, 8.92, 4.73], [7.77, 5.6, 5.83], [5.32, 3.15, 5.01], [4.31, 8.82, 9.79], [7.1, 7.56, 3.66], [7.07, 0.4, 0.6], [8.79, 10.08, 7.58], [3.39, 3.04, 9.98], [10.96, 3.61, 10.1], [7.39, 2.75, 9.55], [2.53, 9.09, 6.48], [3.37, 2.69, 6.78], [8.96, 7.79, 1.8], [1.98, 0.84, 2.39], [4.04, 2.87, 2.73], [1.99, 5.25, 7.65], [5.44, 4.41, 0.16], [5.17, 10.76, 2.46], [10.23, 8.46, 9.96], [2.81, 5.18, 0.34], [9.93, 1.62, 7.63], [4.07, 7.32, 2.19], [8.97, 5.27, 3.33], [2.15, 9.62, 3.9], [1.64, 3.23, 1.8], [2.1, 5.53, 2.85], [0.2, 5.36, 1.24], [2.95, 10.74, 8.34], [7.46, 1.66, 3.44], [3.88, 0.63, 5.24], [1.42, 1.51, 9.04], [7.78, 7.48, 7.61], [7.27, 1.16, 7.31], [5.85, 3.26, 7.62], [9.49, 2.79, 1.11], [10.22, 5.46, 5.6], [4.46, 5.09, 6.56], [0.88, 8.22, 1.9], [6.29, 7.0, 10.27], [4.26, 5.34, 9.11]], "Si": [[3.99, 4.44, 10.45], [2.75, 1.61, 5.68], [8.82, 1.88, 4.26], [3.39, 6.45, 3.32], [6.48, 10.33, 1.62], [1.71, 4.82, 1.44], [8.33, 8.5, 3.12], [3.47, 5.77, 7.73], [0.15, 8.58, 8.64], [3.03, 8.82, 4.98], [8.84, 4.83, 4.86], [8.82, 0.66, 7.05], [7.5, 9.11, 7.74], [4.74, 3.51, 6.48], [5.86, 8.55, 10.19], [5.07, 3.86, 3.55], [6.5, 1.97, 8.47], [1.43, 0.3, 7.96], [2.5, 2.28, 2.86]], "Ti": [[10.79, 9.08, 0.72], [9.86, 4.32, 0.34], [3.15, 8.78, 8.25], [3.52, 1.24, 9.6], [9.32, 6.43, 7.02]]}}, "density": {"method": "The volume that VASP's r²SCAN+rVV10 gave after the learned potential's quench.", "known_error": "It was 4% from the measured density (root mean square) in 45 oxide glasses and dense films.", "g_per_cm3": 3.98}, "thermal_conductivity": {"method": "Calculated by the harmonic theory of Allen and Feldman, in r²SCAN+rVV10 without spin, by our plane-wave PAW DFT code. That relaxed the cell's atoms again at its volume, to 0.003 eV/Å, and found its force constants by perturbation theory, at 500 eV and Γ. They were interpolated to 4×4×4 wavevectors, with the long-ranged forces of the Born charges. A mode's diffusivity sums its couplings to the others by the heat flux, and we gave that sum's delta function a Gaussian's standard deviation of 1.3 meV, which is four spacings of the lower half of the modes. The modes have Bose–Einstein statistics, and the structure is frozen at every temperature. Anharmonicity, the long free paths of sound waves, any electrons' heat and a film's interfaces are left out.", "known_error": "It usually reads low, and it failed its check on films. For about 55 bulk oxide glasses at room temperature, it gave a median 0.8 of the measured value, and 0.65 to 1.1 for eight in ten. About a quarter of those were measured as diffusivities, which we multiplied by our own heat capacities. For 19 oxide and nitride films the median was 0.8 too, but that range was 0.5 to 1.6, and it predicted the changes between one laboratory's films no better than assuming none. In–Zn and In–Ga–Zn oxides read 0.45 to 0.75, and no oxide of Hf or Zr could be checked. Other temperatures are nearly unchecked, and the cold values can be much lower still, as Si₃N₄'s was at 100 K.", "cautions": ["Some of these results are doubtful; see the notes after them."], "at_300_k_w_per_m_k": 0.693, "along_x_y_and_z_at_300_k_w_per_m_k": [0.604, 0.753, 0.723], "by_temperature_w_per_m_k": {"100 K": 0.381, "150 K": 0.504, "200 K": 0.588, "250 K": 0.648, "300 K": 0.693, "400 K": 0.755, "500 K": 0.794, "600 K": 0.82}, "notes_on_the_results": {"cautions": ["In this cell, some interpolated modes away from Γ are imaginary, and are left out."]}}, "dielectric_response": {"method": "Perturbation theory in r²SCAN+rVV10 by our DFT code, on a shifted 2×2×2 mesh, with the ions' part from the harmonic modes at Γ. One soft mode can dominate that part in a cell.", "known_error": "These weren't themselves checked against measurements. In 356 oxide cells both constants were a median 2% above those of a method in VASP, whose static constant erred by about 25% against measured oxides. That one was 1.6 to 1.8 times too high for five of nine films with much La or Zr, and only 0.4 to 0.6 of the four highest measured constants, those of Nb₂O₅, SrTa₂O₆, LaLuO₃ and a bismuth borate.", "electronic_dielectric_constant": 3.17, "static_dielectric_constant": 12.9, "mean_born_charges_e": {"La": 4.03, "O": -1.97, "Si": 3.38, "Ti": 3.92}}, "run_times": ["r²SCAN+rVV10 relaxation, perturbation theory with a field and Allen–Feldman sums in our DFT code (97 atoms): 515 s on 16 vCPUs (AMD EPYC)."]}